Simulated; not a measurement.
{"formula": "TiAuGa", "space_group": "Immm", "property": "magnetic ground state among collinear orders", "method": {"name": "r²SCAN", "program": "dft", "known_error": "On metals with no moment on V to Ni or in an f shell in our tests, it told rightly whether a magnet has a net moment or is an antiferromagnet in 4 of 7, gave moments to 7 of 18 that have no magnetic order, and made weak magnets' moments several times too large. Its competing phases and elements may have used any of our builds. Put on one zero, their energies agreed within 0.13 meV per atom in nine of ten, but about one magnetic run in fifty ended in another state."}, "notes": ["The moments are spins alone, and a site's is that within a sphere whose radius is about 0.4 of its atom's shortest bond.", "The values with spin–orbit coupling rest on a further run, with no atom moved and the spins started along c. All the others leave it out.", "r²SCAN can give a metal moments that are too large, or that the real one lacks, and can choose the wrong order."], "caution": "Some of these results are doubtful; see the notes after them.", "values": {"magnetic_order": "antiferromagnetic", "kind_of_order_is_decided_in_this_method": true, "net_moment_μB_per_formula_unit": 0.0, "site_moments_μB": {"Ti": [0.8, -0.8]}, "with_spin_orbit": {"sizes_of_spin_moments_μB": {"Ti": 0.81}}, "without_it_on_the_same_k_points": {"sizes_of_spin_moments_μB": {"Ti": 0.82}}, "list_of_orders": [{"order": "the ground state's order (spins opposed in none of the Ti–Ti pairs at 2.85 Å, none at 2.96 Å, all at 4.37 Å and half at 4.43 Å)", "energy_meV_per_magnetic_atom": -14.7}, {"order": "spins opposed in none of the Ti–Ti pairs at 2.85 Å, none at 2.96 Å, half at 4.37 Å and 3/4 at 4.43 Å", "energy_meV_per_magnetic_atom": -13.2}, {"order": "spins opposed in none of the Ti–Ti pairs at 2.85 Å, none at 2.96 Å, none at 4.37 Å and all at 4.43 Å", "energy_meV_per_magnetic_atom": -12.8}, {"order": "parallel spins", "energy_meV_per_magnetic_atom": 0}, {"order": "spins opposed in all of the Ti–Ti pairs at 2.85 Å, all at 2.96 Å, none at 4.37 Å and all at 4.43 Å (0.6 μB on Ti)", "energy_meV_per_magnetic_atom": 20}]}, "structure": {"cell": {"a": 4.372, "b": 5.833, "c": 7.697}, "sites": [["Ti", "4g", 0, 0.2547, 0], ["Au", "4i", 0, 0, 0.326], ["Ga", "4j", 0.5, 0, 0.1618]], "relaxed_in": "r²SCAN", "starting_structure": "a calculated one from the Alexandria database"}, "ground_state": {"method": "r²SCAN", "program": "dft", "energy_above_hull_meV_per_atom": 31}, "notes_on_the_results": {"notes": ["By their coarse meshes of k-points, the list's energies can be several meV off.", "The crystal lies 31 meV per atom above another structure of this formula, one from our own calculations in space group P6_3mc.", "Spins are parallel out to 2.97 Å, and opposed in all of the Ti–Ti pairs at 4.37 Å and in half at 4.43 Å. The spins form alternating (101) layers, 3.8 Å apart.", "This is the lowest state found from 12 collinear starts. The list's distances and energies, per Ti, are from rougher runs with fewer k-points, on the structure relaxed from parallel spins. With the two compared states relaxed and with the full k-points, this state lies 16.7 meV per Ti below parallel spins. The list leaves out further states, from +7.5 up.", "In its magnetic order, a distortion strains the crystal by up to 0.2% and shifts atoms by up to 0.01 Å, which is averaged out in the structure that is given."]}}